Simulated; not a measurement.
{"molecule": "SiH2I2", "what": "The cross section and rate for the ionisation of diiodosilane by electrons, with its polarisability, in the gas", "formula": "H2I2Si", "about": "Each species is calculated as one molecule in vacuum, in its lowest form found. Molecules are chosen to fill series, and some have never been made.", "series": ["The ions of MH2I2, in the gas", "The ions of SiI2X2, in the gas", "The ions of SiH2X2, in the gas", "The ions of SiHₙI2, in the gas", "The ions of SiH₄₋ₙIₙ, in the gas", "The ions of SiH2Iₙ, in the gas"], "method": {"structure": "The lowest form found of the neutral, a singlet, from starts that the learned potential OrbMol-v2 proposed. It was relaxed in ωB97X-D3(BJ), in PySCF.", "cross_section": "The binary-encounter-Bethe (BEB) model of Kim and Rudd (Phys. Rev. A 50, 3954), a formula with no fitted constant, on the binding and kinetic energies of Hartree–Fock orbitals from PySCF 2.15.1. Those are in def2-TZVP. The level with the largest share (92%) of the orbital that ωB97X-D3(BJ)'s ion lacks is moved to ωB97M-V's vertical ionisation energy, as is any that lies above that, and the others keep Hartree–Fock's energies, which are often too deep. The rates depend strongly on those levels, so they're rougher than the peak. It's the total over all the ions that a collision gives, but leaves out excitation followed by autoionisation. Orbitals of like energies are listed together. Atoms beyond Ne have that basis uncontracted, and SBKJC core potentials, after Huo and Kim (Chem. Phys. Lett. 319, 576). Ionisation from those cores is left out.", "on_G₀W₀'s_levels": "The same sum, on ωB97X-D3(BJ)'s orbitals in that basis, with their binding energies from PySCF's G₀W₀ (density-fitted, by analytic continuation), and with no level moved. Each estimates a band of the photoelectron spectrum, without spin–orbit coupling, though beyond about 20 eV a real band often breaks up into satellites. Levels that DFT puts deeper than 40 eV only keep DFT's energies, and are marked so. A level's make-up is Löwdin's, in the free atoms' orbitals.", "dipole_and_polarisability": "ωB97M-V without its VV10 term, in PySCF, with all electrons in x2c-TZVPPall and diffuse functions. The polarisability is the electronic part alone, from the dipole in small static fields."}, "checks_against_measurements": ["On 13 measured peak cross sections of main-group molecules (etchants, CO2 and halides of Si, Ga, Ge and Sn), BEB on Hartree–Fock's levels is off by a mean of 1.54 Å² (20.6%), and it misses the limits that were set beforehand (20% in values, 50% in their differences, and 85% of those with the right sign). Its mean signed error is -9.8%, and its largest is 3.71 Å². Its differences between related molecules are 38% off, and 10 of the 11 that are clearly not zero have the right sign. On those 13, BEB on G₀W₀'s levels is off by 22.7%, and misses the limits too. On 7 more (alcohols, oxides of nitrogen and C2H2), which are too few to judge, the two are off by 12.5% and 20.6%, or 16.1% and 19.5% with a rough value for SiMe4.", "The rates, and the cross sections away from the peak, aren't checked.", "On 240 measured photoelectron bands up to 20 eV, of 50 small closed-shell molecules with no metal (matched in order), G₀W₀ is off by a mean of 0.24 eV (1.6%) and at most 1.0 eV, which passes the limit of 3% that was set beforehand. On 58 measured first bands of closed shells, many with heavy atoms, G₀W₀ is off by a mean of 0.15 eV (1.3%) and at most 0.5 eV, which passes the limit of 3% that was set beforehand. Radicals' aren't checked.", "On 16 measured polarisabilities (of hydrides, halides, three metallocenes and OsO4), ωB97M-V is off by a mean of 0.31 Å³ (3.6%), which passes the limit of 6% that was set beforehand, as do its trends. It had no case like this one, so this counts as unchecked."], "vertical_ionisation_energy_eV": {"ωB97M-V": 9.58, "PBE0-D3(BJ)": 9.33, "r²SCAN-D4": 9.25, "B2GP-PLYP-D3(BJ)": 9.45, "CCSD(T)": 9.57}, "Hartree–Fock_orbitals_[binding_eV,kinetic_eV,electrons]": [[10.1, 14.0, 2, "moved to the ionisation energy"], [10.5, 13.5, 4], [10.8, 13.3, 2], [12.6, 13.7, 2], [13.3, 13.3, 2], [14.6, 13.8, 2], [19.2, 10.8, 2], [24.5, 10.4, 2], [25.5, 8.7, 2]], "BEB_cross_section_Å²": {"10 eV": 0.0919, "12 eV": 1.29, "15 eV": 3.83, "20 eV": 7.55, "30 eV": 11.7, "50 eV": 14.1, "70 eV": 13.8, "100 eV": 12.6, "200 eV": 9.14, "500 eV": 4.99, "1000 eV": 2.93}, "its_peak": {"eV": 56, "Å²": 14.1}, "BEB_rate_coefficient_for_Maxwellian_electrons_m³_per_s": {"kT = 2 eV": {"value": 6.3e-16, "with_the_methods'_highest_and_lowest_ionisation_energies": [6.3e-16, 6.9e-16]}, "kT = 3 eV": {"value": 4.8e-15, "with_the_methods'_highest_and_lowest_ionisation_energies": [4.8e-15, 5e-15]}, "kT = 5 eV": {"value": 2.8e-14, "with_the_methods'_highest_and_lowest_ionisation_energies": [2.8e-14, 2.9e-14]}, "kT = 10 eV": {"value": 1.2e-13, "with_the_methods'_highest_and_lowest_ionisation_energies": [1.2e-13, 1.3e-13]}}, "on_G₀W₀'s_levels": {"G₀W₀_levels_[binding_eV,kinetic_eV,electrons,make-up]": [[9.8, 14.2, 2, "99% I 5p"], [10.2, 13.8, 4, "92% I 5p"], [10.4, 13.6, 2, "93% I 5p"], [12.1, 13.7, 2, "72% I 5p, 20% Si 3p"], [12.7, 13.3, 2, "50% I 5p, 27% Si 3p"], [13.7, 13.6, 2, "46% H 1s, 42% Si 3p"], [17.7, 10.7, 2, "36% Si 3s, 29% H 1s"], [21.2, 10.6, 2, "86% I 5s"], [22.2, 8.8, 2, "73% I 5s"]], "BEB_cross_section_Å²": {"10 eV": 0.0311, "12 eV": 1.44, "15 eV": 4.27, "20 eV": 8.2, "30 eV": 12.7, "50 eV": 15.1, "70 eV": 14.8, "100 eV": 13.4, "200 eV": 9.66, "500 eV": 5.25, "1000 eV": 3.08}, "its_peak": {"eV": 54, "Å²": 15.1}, "BEB_rate_coefficient_for_Maxwellian_electrons_m³_per_s": {"kT = 2 eV": 7e-16, "kT = 3 eV": 5.2e-15, "kT = 5 eV": 3e-14, "kT = 10 eV": 1.3e-13}, "agreement": "Its first level, at 9.85 eV, is within 1% of ωB97M-V's vertical ionisation energy without its spin–orbit shift. Its peak is 7% above that on Hartree–Fock's levels, and its rate at kT = 3 eV is 10% above theirs."}, "in_ωB97M-V": {"dipole_moment_D": 0.82, "mean_polarisability_Å³": 14.4}, "atoms_in_ωB97X-D3(BJ)_Å": "Si 0.000 0.000 0.000; H 1.062 -0.819 -0.611; H 0.409 1.409 0.132; I -0.484 -0.873 2.193; I -1.956 -0.106 -1.402", "run_times": ["ωB97X-D3(BJ) relaxations of a neutral species, with its vibrations, and its single points in four functionals and with spin–orbit coupling, and its ions at that structure, its Hartree–Fock orbitals and its dipole in small fields, in PySCF (5 atoms): 352 s on 4 vCPUs (AMD EPYC).", "ωB97X-D3(BJ) single points of a neutral and its cation, with the neutral's Hartree–Fock orbitals and G0W0 levels, in PySCF (5 atoms): 50 s on 4 vCPUs (Intel Xeon)."]}